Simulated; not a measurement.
{"material": "amorphous SiO₂/largely crystalline HfO₂ with an oxide layer of 75% Ra and 25% Y", "family": "dipole layers between amorphous silica and largely crystalline hafnia", "design": {"dopant": "Ra", "codopant": "Y", "share": 25}, "added_cations_1e14_per_cm2": {"Ra": 5.44, "Y": 1.81}, "method": "Learned potentials made this structure. NEP89 quenched the two films, and PET-MAD relaxed them, and then, with every mass set to 25 u, melted the middle of the stack at 5000 K, held it at 3200 K for 4.5 ps, cooled it to 1400 K in 9 ps and then to 100 K, and relaxed it. r²SCAN at 500 eV (PAW, Γ point, dipole correction) then relaxed it for up to 12 steps, towards 0.12 eV/Å. Atoms tagged 0 stayed where the potentials put them, and those tagged 2 moved as one body. The undoped stacks' and crystalline oxides' values were calculated beforehand in the DFT code, with the same PAW files. A threshold shift is the vacuum step of a blank, which is the same stack with a layer of HfO₂, less this stack's.", "check_against_measurements": "This method missed its check: for six elements, differences between mean shifts were 0.32 V off, where 0.25 was allowed and predicting no change gives 0.44. That supports a large change's direction, and not its size. The other quantities are unchecked. No measured shift was compared for Ra. Measured with Y alone, in other stacks: −0.14 V for 0.1 nm of its oxide, and −0.22 V for 0.7 nm (Zheng et al., IEEE Transactions on Electron Devices, 2022).", "limits": "There is no silicon channel, gate metal or fixed charge, and the layer was put at the interface by hand. The potentials have no explicit long-range electrostatics. PET-MAD's energies favour large dipoles more than r²SCAN's do, so it probably exaggerates differences between layers. The slab's free faces can set its gap. The melt's height is fixed by an assumed volume for each oxide, which the added thickness mostly repeats.", "note": "This is one small glass. Its step scatters from glass to glass by 0.6 to 1.2 V, depending on the layer, so only the mean of many is a prediction. A state's shares are as the DFT code divides it among the atoms, and another division would give other shares.", "zero_of_the_shifts": "The blank only adds HfO₂ to HfO₂, which should shift nothing, yet its vacuum step lies 0.26 ± 0.05 V from that of the stack with no layer, for an unknown cause. So the zero of these shifts is unsure by about that much, and those from the blank were mostly more negative than the measured ones.", "threshold_shift_of_all_cells_V": {"mean": -0.952, "standard_error": 0.089, "cells": 128, "mean_from_the_stack_with_no_layer": -0.687}, "r2SCAN": {"vacuum_step_hafnia_less_silica_eV": -1.065, "slab_gap_eV": 3.74, "highest_filled_state_shares": {"O": 0.92, "Si": 0.01, "Hf": 0.02, "Y": 0.0, "Ra": 0.04}, "lowest_empty_state_shares": {"O": 0.39, "Si": 0.0, "Hf": 0.61, "Y": 0.0, "Ra": 0.0}, "threshold_shift_V": -0.579, "largest_force_left_eV_per_angstrom": 0.856, "dopants": {"Ra": {"effective_coordination_number": 6.14, "oxygen_bond_angstrom": 2.822, "share_of_its_oxygens_on_Si": 0.55, "share_of_its_oxygens_on_Hf": 0.48}, "Y": {"effective_coordination_number": 5.09, "oxygen_bond_angstrom": 2.239, "share_of_its_oxygens_on_Si": 0.6, "share_of_its_oxygens_on_Hf": 0.5}}, "Si_O_Si_bridges": 42, "oxygens_on_one_Si": 12, "O_O_bonds": 0}, "structure_from_the_learned_potentials": {"cell_angstrom": [10.5, 10.5, 30.0], "elements": "O O O O O O Si Si Si O O O Si O Si Si Si Si O O O O O Si O O O Si O O Si O O O Si O O O Si O O Si O O O O O Si Si O Si O O O O O Si O O Si O Si O Si Si Si O O Si O O O O Hf Hf O Hf Hf O O Hf O O O Hf O O O O O O O Hf O Hf O O O O O Hf Hf O O O Hf Hf Hf O Hf O Hf O O O Hf O Hf O O O O O Hf O O O O O Hf O O Hf O Hf O O O Hf O O Hf Hf O O O Y O Ra Y O O Ra O Ra O O Ra O Ra Ra", "tags": "11001100000011010001100001110101101101101100000100001011100001010101011112222112122221212122212121222122211211112112121221211112221211111111221211111111111111111", "positions_angstrom": [[7.684, 4.676, 12.442], [3.261, 5.304, 10.692], [2.245, 6.961, 6.041], [9.739, 0.756, 5.255], [3.675, 0.478, 9.704], [8.015, 8.345, 11.361], [4.377, 3.445, 6.823], [8.325, 4.834, 6.603], [2.793, 5.748, 6.97], [3.972, 4.904, 6.19], [1.731, 2.239, 8.893], [9.006, 8.667, 5.582], [6.869, 9.356, 11.778], [5.783, 8.488, 12.633], [6.05, 4.673, 8.831], [7.005, 1.271, 13.643], [5.438, 9.182, 6.659], [8.047, 7.608, 6.38], [8.058, 1.578, 7.025], [3.861, 2.771, 10.662], [3.337, 7.871, 10.472], [2.16, 9.079, 7.792], [0.265, 2.458, 6.831], [9.608, 6.411, 8.614], [4.755, 3.789, 8.383], [6.762, 3.864, 10.067], [1.097, 6.761, 11.194], [1.182, 2.972, 12.383], [3.973, 8.956, 5.984], [6.796, 2.259, 12.311], [6.451, 1.424, 6.903], [7.004, 6.647, 15.051], [0.317, 4.222, 11.726], [10.213, 9.863, 7.462], [10.331, 5.813, 11.534], [0.451, 2.273, 13.595], [1.187, 9.284, 5.384], [5.492, 6.08, 9.544], [5.95, 5.521, 15.749], [9.506, 5.06, 7.716], [9.429, 5.934, 10.153], [3.723, 4.087, 11.618], [5.422, 9.258, 8.302], [1.712, 4.614, 7.441], [3.032, 2.526, 6.709], [6.487, 8.022, 6.253], [5.645, 2.652, 6.191], [3.898, 6.485, 9.778], [9.346, 2.083, 6.165], [3.34, 6.514, 8.282], [2.411, 8.58, 6.256], [6.914, 4.845, 7.45], [8.165, 1.632, 14.687], [8.411, 7.38, 7.988], [0.909, 9.22, 10.008], [1.675, 1.705, 11.347], [2.719, 1.785, 10.071], [0.404, 7.352, 8.385], [8.251, 6.157, 5.666], [1.647, 2.975, 7.464], [6.047, 0.08, 6.099], [1.776, 8.212, 11.036], [5.942, 1.275, 8.436], [6.637, 3.743, 11.702], [10.173, 9.781, 5.841], [5.245, 0.062, 9.262], [8.738, 3.546, 5.681], [6.003, 10.238, 10.662], [0.667, 8.96, 8.406], [5.191, 4.369, 12.194], [1.849, 8.98, 12.435], [7.549, 10.429, 12.83], [5.799, 9.77, 17.108], [2.138, 4.394, 23.213], [9.135, 4.388, 23.219], [0.386, 0.252, 22.921], [0.391, 6.977, 24.314], [7.633, 8.124, 20.652], [5.629, 9.071, 20.923], [7.389, 5.503, 22.934], [2.204, 0.358, 18.808], [7.389, 0.254, 22.928], [5.64, 5.834, 24.745], [0.37, 2.974, 22.73], [3.887, 1.724, 24.314], [9.125, 6.5, 17.533], [2.136, 0.584, 24.731], [1.044, 8.289, 15.533], [5.634, 3.022, 24.699], [0.721, 1.746, 18.683], [2.146, 8.277, 24.677], [3.905, 8.226, 22.726], [0.382, 1.726, 24.313], [0.366, 4.493, 19.157], [3.896, 6.979, 24.314], [0.645, 9.227, 18.716], [9.141, 8.274, 24.691], [2.219, 4.177, 21.014], [2.142, 5.837, 24.737], [2.129, 3.024, 24.68], [5.641, 9.639, 23.21], [0.399, 8.454, 20.626], [9.137, 0.579, 24.739], [3.89, 0.254, 22.919], [5.646, 8.276, 24.689], [7.558, 2.744, 20.628], [5.58, 10.196, 19.017], [5.64, 4.388, 23.222], [3.816, 4.04, 18.877], [3.731, 2.784, 20.579], [2.109, 1.632, 20.754], [5.676, 5.134, 19.157], [5.632, 0.579, 24.737], [2.608, 0.404, 16.947], [4.123, 1.267, 19.208], [7.385, 1.725, 24.321], [6.717, 1.281, 19.547], [9.136, 9.638, 23.212], [9.472, 7.053, 20.277], [9.144, 5.832, 24.743], [3.895, 2.975, 22.733], [7.496, 3.953, 18.919], [3.893, 5.501, 22.929], [0.144, 7.907, 17.162], [9.239, 1.721, 20.483], [5.616, 3.856, 20.932], [1.706, 6.625, 17.756], [9.128, 3.022, 24.697], [7.383, 2.972, 22.736], [2.139, 9.643, 23.206], [9.161, 9.431, 21.121], [0.387, 5.5, 22.928], [3.663, 8.114, 20.645], [6.003, 6.077, 17.376], [0.434, 2.778, 20.46], [9.078, 4.233, 21.067], [7.399, 9.032, 18.942], [3.725, 9.18, 18.978], [2.239, 5.468, 19.269], [1.872, 6.976, 20.559], [0.385, 8.225, 22.728], [7.393, 6.979, 24.321], [9.005, 5.377, 19.272], [7.395, 8.223, 22.731], [7.077, 6.306, 19.991], [9.099, 9.101, 16.462], [7.383, 6.783, 12.778], [2.644, 3.681, 12.76], [10.285, 10.008, 13.837], [7.315, 8.03, 16.914], [6.575, 4.045, 15.714], [2.139, 9.474, 21.084], [9.083, 4.068, 14.643], [9.584, 6.344, 12.857], [3.91, 10.423, 12.652], [5.546, 1.034, 14.292], [4.214, 6.43, 19.695], [3.506, 8.04, 16.136], [4.446, 5.739, 15.304], [8.919, 0.897, 17.811], [4.556, 2.212, 16.359]]}, "structure_after_r2SCAN": {"cell_angstrom": [10.5, 10.5, 30.0], "elements": "O O O O O O Si Si Si O O O Si O Si Si Si Si O O O O O Si O O O Si O O Si O O O Si O O O Si O O Si O O O O O Si Si O Si O O O O O Si O O Si O Si O Si Si Si O O Si O O O O Hf Hf O Hf Hf O O Hf O O O Hf O O O O O O O Hf O Hf O O O O O Hf Hf O O O Hf Hf Hf O Hf O Hf O O O Hf O Hf O O O O O Hf O O O O O Hf O O Hf O Hf O O O Hf O O Hf Hf O O O Y O Ra Y O O Ra O Ra O O Ra O Ra Ra", "tags": "11001100000011010001100001110101101101101100000100001011100001010101011112222112122221212122212121222122211211112112121221211112221211111111221211111111111111111", "positions_angstrom": [[7.874, 4.679, 12.283], [3.417, 5.38, 10.73], [2.245, 6.961, 6.041], [9.739, 0.756, 5.255], [3.675, 0.487, 9.71], [8.296, 8.767, 11.409], [4.377, 3.445, 6.823], [8.325, 4.834, 6.603], [2.793, 5.748, 6.97], [3.972, 4.904, 6.19], [1.731, 2.239, 8.893], [9.006, 8.667, 5.582], [6.892, 9.46, 11.774], [5.872, 8.315, 12.305], [6.05, 4.673, 8.831], [7.014, 1.506, 13.604], [5.438, 9.182, 6.659], [8.047, 7.608, 6.38], [8.058, 1.578, 7.025], [3.881, 2.807, 10.596], [3.447, 7.964, 10.363], [2.16, 9.079, 7.792], [0.265, 2.458, 6.831], [9.608, 6.411, 8.614], [4.755, 3.789, 8.383], [6.86, 3.866, 9.966], [1.236, 6.859, 11.096], [1.305, 3.092, 12.384], [3.973, 8.956, 5.984], [7.091, 2.215, 12.085], [6.451, 1.424, 6.903], [7.134, 6.678, 14.515], [0.526, 4.325, 11.614], [10.213, 9.863, 7.462], [10.507, 5.893, 11.488], [0.603, 2.525, 13.663], [1.187, 9.284, 5.384], [5.558, 6.115, 9.498], [5.99, 5.741, 15.308], [9.506, 5.06, 7.716], [9.467, 6.012, 10.176], [3.876, 4.106, 11.578], [5.422, 9.258, 8.302], [1.712, 4.614, 7.441], [3.032, 2.526, 6.709], [6.487, 8.022, 6.253], [5.645, 2.652, 6.191], [3.969, 6.546, 9.754], [9.346, 2.083, 6.165], [3.34, 6.514, 8.282], [2.411, 8.58, 6.256], [6.914, 4.845, 7.45], [8.269, 1.812, 14.534], [8.411, 7.38, 7.988], [0.937, 9.273, 9.974], [1.719, 1.773, 11.384], [2.729, 1.797, 10.08], [0.404, 7.352, 8.385], [8.251, 6.157, 5.666], [1.647, 2.975, 7.464], [6.047, 0.08, 6.099], [1.92, 8.318, 10.961], [5.942, 1.275, 8.436], [6.833, 3.712, 11.6], [10.173, 9.781, 5.841], [5.241, 0.071, 9.273], [8.738, 3.546, 5.681], [6.043, 10.339, 10.649], [0.667, 8.96, 8.406], [5.368, 4.263, 12.121], [2.039, 9.147, 12.291], [7.178, 10.426, 13.08], [5.975, 9.907, 16.354], [2.373, 4.6, 22.501], [9.37, 4.594, 22.507], [0.622, 0.458, 22.21], [0.627, 7.183, 23.603], [7.841, 8.386, 19.91], [5.848, 9.337, 20.215], [7.625, 5.709, 22.223], [2.405, 0.581, 18.025], [7.625, 0.46, 22.216], [5.876, 6.04, 24.034], [0.606, 3.18, 22.019], [4.123, 1.93, 23.602], [9.328, 6.58, 16.803], [2.372, 0.79, 24.02], [1.169, 8.389, 14.914], [5.87, 3.228, 23.987], [1.001, 2.043, 17.933], [2.382, 8.483, 23.966], [4.141, 8.432, 22.014], [0.618, 1.932, 23.602], [0.603, 4.74, 18.478], [4.132, 7.186, 23.602], [0.879, 9.479, 18.013], [9.377, 8.481, 23.98], [2.453, 4.398, 20.334], [2.378, 6.044, 24.026], [2.365, 3.23, 23.969], [5.877, 9.845, 22.498], [0.639, 8.728, 19.912], [9.373, 0.785, 24.027], [4.126, 0.46, 22.208], [5.882, 8.482, 23.977], [7.779, 2.96, 19.908], [5.756, 10.458, 18.219], [5.876, 4.594, 22.51], [4.023, 4.28, 18.164], [3.96, 2.993, 19.847], [2.331, 1.872, 20.07], [5.911, 5.337, 18.424], [5.868, 0.785, 24.025], [2.783, 0.569, 16.187], [4.3, 1.495, 18.466], [7.621, 1.932, 23.609], [6.902, 1.501, 18.899], [9.372, 9.844, 22.5], [9.711, 7.363, 19.463], [9.38, 6.038, 24.031], [4.131, 3.181, 22.021], [7.754, 4.201, 18.246], [4.129, 5.707, 22.218], [0.306, 8.066, 16.524], [9.479, 1.978, 19.748], [5.842, 4.08, 20.23], [1.919, 6.813, 17.118], [9.364, 3.228, 23.985], [7.619, 3.178, 22.024], [2.375, 9.849, 22.494], [9.382, 9.66, 20.43], [0.623, 5.706, 22.217], [3.915, 8.347, 19.931], [5.963, 6.6, 16.798], [0.676, 3.004, 19.724], [9.317, 4.475, 20.393], [7.585, 9.289, 18.218], [3.947, 9.379, 18.251], [2.477, 5.715, 18.636], [2.092, 7.244, 19.877], [0.621, 8.431, 22.017], [7.629, 7.185, 23.609], [9.239, 5.618, 18.612], [7.631, 8.43, 22.019], [7.308, 6.543, 19.282], [9.288, 9.264, 15.831], [7.59, 6.812, 12.333], [2.808, 3.734, 12.746], [10.215, 10.108, 13.32], [7.46, 8.286, 16.198], [6.518, 4.271, 15.716], [2.386, 9.712, 20.395], [9.159, 4.352, 14.669], [9.752, 6.44, 12.785], [4.064, 10.568, 12.774], [5.522, 1.714, 14.143], [4.457, 6.59, 19.154], [3.672, 8.222, 15.54], [4.514, 5.828, 14.715], [9.109, 1.07, 17.11], [3.91, 3.118, 15.542]]}, "run_times": ["melt and quench of 2 cells with the learned potential PET-MAD, 64 runs (161 atoms): 4,298 to 8,013 s each on 4 vCPUs (AMD EPYC).", "r²SCAN relaxation, 128 runs (161 atoms): 317 to 2,439 s each on 16 vCPUs (AMD EPYC, Intel Xeon).", "HSE06 single point, 4 runs (161 atoms): 705 to 939 s each on 16 vCPUs (AMD EPYC, Intel Xeon)."]}